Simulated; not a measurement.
{"material": "amorphous Ge₂₀Si₂₀Te₆₀", "family": "selector and phase-change alloys", "design": {"base": "Te", "second": "Ge", "second_percent": 20, "third": "Si", "third_percent": 20, "fourth": null, "fourth_percent": 0}, "nominal_atomic_percent": {"Ge": 20.0, "Si": 20.0, "Te": 60.0}, "method": "One cell of this glass, which learned potentials quenched from the melt and DFT then relaxed. One cell's values scatter about the glass's. The melts were cooled under a load, which was chosen to bring six trial glasses near their measured densities. So fast a quench leaves more disorder than a real glass has, and the composition may really crystallise or unmix. VASP then calculated the cells in r²SCAN+rVV10 at one k-point, without spin. A cell counts as relaxed if no force is over 0.15 eV/Å. A learned potential proposes how the ions follow a strain or a field, and directions in which it slides are pinned. That can leave one cell's modulus a fifth too high. The moduli are Voigt's averages, an upper bound. Neighbours are counted within 0.4 Å of the sum of their covalent radii but not across four-membered rings, and their means are over the atoms. The mean bond length averages each kind of bond's median. The formation energy is from the elements' crystals and molecules, whose runs had their own cutoff and k-meshes, with no correction. The electrons' responses are plain r²SCAN's. The spectrum is of independent electrons on a finer mesh, with the empty bands raised by HSE06's shift. Tauc's line is fitted where α is 100,000 to 400,000 per cm. The index is at 1550 nm, from that spectrum alone. The index leaves out the defects' absorption, below the Tauc gap or under 0.25 eV in r²SCAN. A nearly gapless cell's index can be a fifth from the others'.", "check_against_measurements": {"summary": "Against measurements on chalcogenide films and glasses, this method's mean error, and its root-mean-square error in a change, were: density 3% low and 4% (32 cases, and 1 with no value); Young's modulus 14% low and 20% (32 cases); index 7% high and 11% (18 cases); dielectric constant κ 4% high and 24% (8 cases, and 2 with no value); Tauc gap 22% low and 29% (27 cases). Over amorphous materials of all sorts, they were 1% high and 2% for 50 bond lengths, and 1% high and 13% for 53 coordination numbers. Between like materials the Tauc gap did no better than predicting no change. There were too few cases to judge dielectric constant κ. No formation energy or thermal conductivity was compared.", "properties": {"density": {"bar": "met", "least_change_taken_as_resolved": "10%"}, "Young's modulus": {"bar": "missed, with an error in a change of 20%, against a bar of 13% and 44% for predicting no change", "least_change_taken_as_resolved": "22%"}, "refractive index": {"bar": "missed, with an error in a change of 11%, against a bar of 3.5% and 22% for predicting no change", "least_change_taken_as_resolved": "13%"}, "mean bond length": {"bar": "missed, with an error in a change of 2.7% among films, against a bar of 2% and 22% for predicting no change", "least_change_taken_as_resolved": "4%"}, "mean coordination number": {"bar": "missed, with an error in a change of 13% (15% among films), against a bar of 10% and 69% for predicting no change", "least_change_taken_as_resolved": "17%"}}, "failed": {"Tauc gap, between like materials": "an error in a change of 29%, against a bar of 9% and 24% for predicting no change"}}, "atoms_in_the_cell": {"Ge": 20, "Si": 20, "Te": 60}, "density_g_per_cm3": 4.753, "youngs_modulus_gpa": 20.394, "mean_coordination": 2.82, "mean_bond_length_angstrom": 2.595, "formation_energy_ev_per_atom": 0.041, "bulk_modulus_gpa": 15.9, "shear_modulus_gpa": 7.928, "failures": [], "structure_from_the_learned_potential": {"cubic_cell_side_angstrom": 14.891, "positions_angstrom": {"Ge": [[12.256, 5.889, 2.739], [13.407, 4.731, 14.179], [0.295, 13.667, 7.534], [1.711, 13.432, 9.651], [1.51, 8.288, 11.186], [12.926, 10.956, 9.512], [10.05, 13.164, 11.478], [8.556, 3.022, 8.078], [4.971, 3.137, 12.633], [9.797, 10.958, 4.926], [5.948, 5.477, 0.93], [13.424, 10.105, 5.86], [3.769, 12.197, 10.317], [4.368, 6.917, 8.128], [11.164, 3.141, 8.068], [6.644, 11.179, 13.41], [5.901, 1.81, 10.356], [4.182, 9.322, 2.294], [13.25, 6.842, 8.294], [2.174, 6.722, 9.323]], "Si": [[7.092, 14.525, 10.615], [6.493, 9.421, 6.331], [8.411, 10.546, 1.583], [1.469, 1.022, 5.02], [13.586, 14.476, 11.386], [3.668, 1.413, 7.911], [11.333, 2.864, 1.31], [1.098, 11.231, 2.101], [5.965, 2.208, 1.989], [8.114, 8.048, 13.982], [9.403, 1.165, 3.284], [2.534, 3.457, 7.588], [3.774, 1.314, 2.002], [1.54, 7.994, 0.567], [8.32, 8.501, 2.821], [6.797, 6.596, 8.655], [14.309, 8.234, 1.61], [2.849, 1.145, 14.8], [7.227, 5.72, 10.825], [1.286, 13.568, 2.212]], "Te": [[8.277, 3.38, 10.736], [2.297, 10.368, 4.105], [6.211, 7.985, 4.172], [14.448, 7.021, 3.779], [6.165, 1.46, 7.62], [2.317, 10.338, 0.04], [10.323, 10.743, 10.769], [5.082, 5.774, 12.058], [13.896, 9.094, 11.421], [9.547, 10.12, 14.246], [11.919, 1.522, 6.097], [0.713, 7.108, 7.227], [11.165, 0.38, 1.664], [11.829, 14.079, 13.113], [6.042, 4.265, 3.38], [6.923, 3.062, 14.664], [0.463, 12.737, 11.822], [12.849, 14.317, 9.036], [7.181, 0.134, 2.711], [8.648, 6.554, 1.151], [3.005, 0.8, 10.281], [4.903, 0.115, 13.696], [9.109, 7.089, 11.874], [3.821, 5.163, 6.232], [13.657, 3.646, 1.889], [14.334, 1.971, 11.953], [10.848, 3.805, 13.96], [13.565, 10.64, 1.831], [4.034, 12.484, 12.95], [13.412, 3.31, 9.677], [11.596, 12.105, 6.367], [12.441, 7.191, 0.256], [2.103, 4.202, 9.962], [4.079, 9.309, 7.045], [2.6, 3.439, 13.903], [7.347, 11.674, 5.632], [9.35, 14.674, 9.437], [0.334, 2.631, 6.575], [10.039, 12.122, 2.641], [3.731, 13.783, 2.728], [11.86, 8.977, 7.857], [2.404, 2.775, 3.506], [6.124, 12.542, 9.321], [7.84, 8.876, 8.389], [12.183, 5.124, 6.67], [14.632, 14.323, 4.093], [7.985, 13.899, 12.937], [3.071, 6.756, 2.089], [3.177, 14.47, 6.258], [9.474, 0.356, 5.648], [3.736, 9.675, 11.166], [6.261, 11.722, 1.166], [1.6, 6.713, 13.28], [5.712, 8.533, 14.106], [8.027, 5.32, 6.894], [13.344, 6.208, 10.816], [0.641, 14.869, 0.121], [9.69, 3.649, 3.081], [10.21, 8.394, 4.477], [0.433, 10.997, 7.651]]}}, "structure_relaxed_by_dft": {"cubic_cell_side_angstrom": 15.005, "positions_angstrom": {"Ge": [[12.304, 5.908, 2.57], [13.526, 4.718, 14.238], [0.286, 13.868, 7.646], [1.804, 13.546, 9.712], [1.464, 8.353, 11.25], [13.082, 11.023, 9.551], [10.193, 13.205, 11.591], [8.607, 3.037, 8.205], [5.081, 3.156, 12.709], [9.851, 11.062, 4.934], [5.95, 5.561, 0.892], [13.549, 10.22, 5.898], [3.812, 12.224, 10.4], [4.424, 6.956, 8.221], [11.25, 3.162, 8.227], [6.665, 11.266, 13.428], [5.983, 1.714, 10.574], [4.146, 9.379, 2.28], [13.372, 6.888, 8.33], [2.176, 6.79, 9.384]], "Si": [[7.196, 14.571, 10.826], [6.523, 9.463, 6.341], [8.373, 10.661, 1.58], [1.544, 1.02, 5.076], [13.699, 14.592, 11.452], [3.701, 1.422, 8.035], [11.439, 2.871, 1.352], [1.064, 11.36, 2.124], [5.975, 2.217, 1.972], [8.146, 8.142, 14.082], [9.462, 1.229, 3.325], [2.594, 3.469, 7.661], [3.79, 1.317, 2.031], [1.546, 8.054, 0.561], [8.331, 8.6, 2.818], [6.865, 6.659, 8.748], [14.39, 8.33, 1.551], [2.884, 1.157, 14.929], [7.291, 5.779, 10.929], [1.277, 13.704, 2.222]], "Te": [[8.319, 3.443, 10.864], [2.226, 10.411, 4.108], [6.278, 8.0, 4.216], [14.365, 7.154, 3.751], [6.204, 1.466, 7.848], [2.351, 10.428, 0.11], [10.471, 10.778, 10.845], [5.121, 5.759, 12.178], [13.947, 9.133, 11.509], [9.592, 10.216, 14.404], [11.949, 1.499, 6.262], [0.726, 7.239, 7.272], [11.224, 0.39, 1.713], [11.985, 14.117, 13.221], [6.024, 4.304, 3.325], [6.946, 3.104, 14.753], [0.48, 12.844, 11.838], [12.867, 14.4, 9.129], [7.257, 0.181, 2.693], [8.681, 6.662, 1.14], [3.108, 0.837, 10.431], [4.942, 0.074, 13.865], [9.156, 7.179, 11.965], [3.904, 5.162, 6.333], [13.797, 3.658, 1.825], [14.407, 1.984, 12.033], [10.925, 3.84, 14.126], [13.663, 10.755, 1.735], [4.073, 12.571, 13.041], [13.582, 3.361, 9.691], [11.669, 12.21, 6.342], [12.579, 7.255, 0.13], [2.105, 4.248, 10.015], [4.111, 9.314, 7.051], [2.704, 3.427, 13.92], [7.352, 11.715, 5.564], [9.441, 14.759, 9.602], [0.408, 2.648, 6.634], [9.98, 12.274, 2.653], [3.726, 13.904, 2.767], [11.989, 9.044, 7.899], [2.48, 2.793, 3.578], [6.223, 12.601, 9.51], [7.859, 8.965, 8.433], [12.415, 5.025, 6.76], [14.791, 14.434, 4.164], [8.12, 13.893, 13.111], [3.059, 6.776, 2.09], [3.268, 14.62, 6.333], [9.463, 0.472, 5.727], [3.744, 9.724, 11.287], [6.245, 11.852, 1.069], [1.674, 6.792, 13.37], [5.729, 8.553, 14.202], [8.153, 5.37, 7.046], [13.442, 6.25, 10.874], [0.66, 0.034, 0.134], [9.842, 3.71, 3.151], [10.297, 8.516, 4.404], [0.431, 11.174, 7.685]]}}, "run_times": ["melt and quench on a learned NEP in LAMMPS, and an anneal on PET-MAD-S 1.6, 6 runs (100 atoms): 660 to 720 s each on 4 vCPUs (Intel Xeon).", "r²SCAN+rVV10 relaxation in VASP, 6 runs (100 atoms): 423 to 1,564 s each on 16 vCPUs (AMD EPYC, Intel Xeon).", "r²SCAN response to a field in VASP, with no result: 110 s on 16 vCPUs (Intel Xeon).", "r²SCAN+rVV10 elastic constants in VASP, 6 runs (100 atoms): 769 to 1,277 s each on 16 vCPUs (AMD EPYC, Intel Xeon).", "HSE06 levels in VASP, 4 runs (100 atoms): 192 to 227 s each on 16 vCPUs (AMD EPYC, Intel Xeon).", "r²SCAN optical spectrum in VASP, 4 runs (100 atoms): 633 to 766 s each on 16 vCPUs (AMD EPYC, Intel Xeon).", "r²SCAN response to a field in VASP, 3 runs (100 atoms): 1,557 to 3,286 s each on 16 vCPUs (AMD EPYC, Intel Xeon).", "r²SCAN+rVV10 force constants in VASP, 3 runs (100 atoms): 621 to 805 s each on 16 vCPUs (AMD EPYC, Intel Xeon)."]}